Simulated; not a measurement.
{"formula": "MgCrIr4Ga2", "space_group": "P4/mmm", "property": "relaxed structure and formation energy", "method": {"name": "r²SCAN", "program": "our DFT code", "known_error": "On magnetic metals in our tests, it missed measured formation enthalpies by 0.08 eV per atom and volumes by 2% on average. Its competing phases and elements may have used any of our builds. Put on one zero, their energies agreed within 0.13 meV per atom in nine of ten, but about one magnetic run in fifty ended in another state."}, "notes": ["A learned potential took the relaxation's first steps, and DFT finished it. No distortion of lower symmetry was looked for, except any that an order of spins or orbitals brings, so the crystal may be unstable against one.", "The values with spin–orbit coupling rest on a further run, with no atom moved and the spins started along c. All the others leave it out. In our tests on six compounds, our DFT code and VASP differed by 0.01 eV per atom on average in the coupling's effect on the formation energy.", "The hull is built from a list of measured and predicted phases of these elements, in the same method. Most of those were relaxed by a learned potential and then loosely by DFT, which in a few left the potential's cell as it was.", "In our tests the cohesive energies of 22 transition metals missed by 0.4 eV per atom on average, and a compound carries its elements' errors in proportion.", "The states at the Fermi level are averaged over about 0.1 eV.", "A label such as Ga1 counts that element's sites, in the structure's order.", "Our list of phases has no other structure of this formula, so none was compared.", "r²SCAN puts the magnetic metals Cr, Fe and Co too low in energy beside many of their compounds, so one that has been made can seem unstable, most of all where that element is among its competing phases. In our tests, the formation energies of CoSb, Co₂P, Zr₂Co, HfCo₂, FeGe, FeSi and Cr₃Si lay about 0.1 to 0.2 eV per atom above measured ones, but those of Pt's alloys with Cr or Fe (CrPt₃, FePt, FePt₃ and Fe₃Pt) lay about as far below.", "r²SCAN can give a metal moments that are too large, or that the real one lacks, and can choose the wrong order."], "values": {"formation_energy_eV_per_atom": -0.483, "energy_above_hull_meV_per_atom": 0, "cohesive_energy_eV_per_atom": 5.4, "band_gap_eV": 0.0, "states_at_fermi_level_per_eV_per_atom": 0.21, "unenhanced_sommerfeld_coefficient_mJ_per_K2_per_mol_of_atoms": 0.5, "density_g_per_cm3": 14.74, "volume_Å3_per_atom": 13.86, "magnetic_order": "antiferromagnetic", "kind_of_order_is_decided_in_this_method": true, "net_moment_μB_per_formula_unit": 0.0, "formation_energy_with_spin_orbit_eV_per_atom": -0.457, "band_gap_with_spin_orbit_eV": 0.0, "states_at_fermi_level_with_spin_orbit_per_eV_per_atom": 0.21, "dimensions_of_bonding": 3, "is_polar": false, "nearest_neighbours_Å": {"Cr–Ir": 2.6, "Ir–Ga": 2.6, "Mg–Ir": 2.65}, "neighbours": {"Mg": "8 Ir at 2.65 Å and 6 Ga (2 at 3.02 and 4 at 3.03 Å)", "Cr": "8 Ir at 2.60 Å and 6 Ga (2 at 3.02 and 4 at 3.03 Å)", "Ir": "2 Cr at 2.60 Å, 4 Ga (2 at 2.60 and 2 at 2.65 Å), 2 Mg at 2.65 Å and 6 Ir (1 at 2.94, 4 at 3.03 and 1 at 3.10 Å)", "Ga1": "8 Ir at 2.60 Å, 2 Mg at 3.02 Å and 4 Cr at 3.03 Å", "Ga2": "8 Ir at 2.65 Å, 2 Cr at 3.02 Å and 4 Mg at 3.03 Å"}, "lowest_mixture_of_other_formulas": [{"formula": "MgIr4Ga3", "space_group": "R-3m", "share_of_atoms": 0.5, "formation_energy_eV_per_atom": -0.534, "structure_is_by_analogy": true}, {"formula": "CrIr", "space_group": "Pmma", "share_of_atoms": 0.25, "formation_energy_eV_per_atom": -0.249, "structure_is_by_analogy": true}, {"formula": "MgIr2Ga", "space_group": "Fm-3m", "share_of_atoms": 0.25, "formation_energy_eV_per_atom": -0.51, "structure_is_from": "the Materials Project"}], "energy_above_that_mixture_meV_per_atom": -26}, "structure": {"cell": {"a": 4.285, "c": 6.04}, "sites": [["Mg", "1a", 0, 0, 0], ["Cr", "1d", 0.5, 0.5, 0.5], ["Ir", "4i", 0, 0.5, 0.2568], ["Ga", "1b", 0, 0, 0.5], ["Ga", "1c", 0.5, 0.5, 0]], "relaxed_in": "r²SCAN", "before_relaxation": {"source": "a calculated one from the Open Quantum Materials Database", "space_group": "P4/mmm", "cell": {"a": 4.318, "c": 6.083}, "sites": [["Mg", "1a", 0, 0, 0], ["Cr", "1d", 0.5, 0.5, 0.5], ["Ir", "4i", 0, 0.5, 0.2569], ["Ga", "1b", 0, 0, 0.5], ["Ga", "1c", 0.5, 0.5, 0]]}}, "notes_on_the_results": {"notes": ["The formation energy is relative to hcp Mg, antiferromagnetic bcc Cr, fcc Ir and α-Ga.", "It has no gap, as the valence and conduction bands overlap, by at least 0.30 eV.", "With spin–orbit coupling it has no gap, as the valence and conduction bands overlap by at least 0.37 eV. Without it there is none, as they overlap by at least 0.30 eV. The two overlaps come from different k-points, so a change in them needn't all be the coupling's."]}, "run_times": {"relaxation_and_ground_state": ["The learned potential PET-OMat, first guess at the structure, which DFT may not use (8 atoms): 12 s on 4 vCPUs (Intel Xeon).", "Our DFT code, r²SCAN single point, 10 runs: from 10 s (8 atoms, 392 k-points, light settings) to 35 s (8 atoms, 768 k-points, spin-polarised) on 4 vCPUs, summing to 3.0 min.", "Our DFT code, r²SCAN single point, 3 runs (16 atoms, spin-polarised): from 13 s (250 k-points, light settings) to 21 s (384 k-points) on 16 vCPUs (AMD EPYC), summing to 52 s.", "Our DFT code, r²SCAN relaxation, 2 runs (spin-polarised): 9 s (8 atoms, 360 k-points, 5 steps) and 39 s (16 atoms, 384 k-points, 4 steps) on 16 vCPUs (AMD EPYC).", "Our DFT code, r²SCAN single point with band energies, 2 runs (16 atoms, 384 k-points, spin-polarised): 27 s (bands at 20 k-points) and 37 s (bands at 168 k-points) on 16 vCPUs (AMD EPYC).", "Our DFT code, r²SCAN single point with density of states (16 atoms, 105 k-points, 840-point k-mesh for the density of states, spin-polarised): 23 s on 16 vCPUs (AMD EPYC).", "Our DFT code, r²SCAN+SOC single point with density of states (16 atoms, 105 k-points, 840-point k-mesh for the density of states): 99 s on 16 vCPUs (AMD EPYC).", "Our DFT code, r²SCAN+SOC single point with band energies (16 atoms, 105 k-points, bands at 12 k-points): 34 s on 16 vCPUs (AMD EPYC).", "Together these used 98 vCPU-minutes."]}}